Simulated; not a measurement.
{"formula": "Sr2Ag4In3Al", "space_group": "P-4m2", "property": "optical response and colour of a metal", "method": {"name": "r²SCAN", "program": "dft", "known_error": "In our tests on 21 metals, its reflectance near 633 nm missed the measured one by 4 percentage points in the median, but by 19 to 28 in copper, TiN and AuAl₂, and in an earlier test by 38 in VN."}, "notes": ["The spectrum is that of independent particles, without local fields or spin–orbit coupling. The free electrons' damping isn't calculated, but taken as 0.1 eV. The transitions between bands are smeared by 0.1 eV, and their lifetimes, which would smooth peaks and dips, are left out.", "A reflectance is a flat surface's at normal incidence, and the colour is that of its mirror reflection in daylight. They and ε are means over polarisations. The film is free-standing and has that mean ε, and the sunlight is AM1.5G. The sphere is far smaller than the wavelength, and a value for a range is a mean over photon energy. The dip is the lowest clear local minimum from 390 to 750 nm, and its place is only rough.", "r²SCAN puts the filled d bands of Ag too high, so any transitions from them begin too low, in a true metal by some tenths of an eV.", "The lowest plasmon is taken as the first energy at which ε₁ rises through zero with an ε₂ under 2, or under 5 if that zero is sharp. The strongest peak of energy loss can lie far higher. Over 8 eV ε₁ often grazes zero, so the plasmon can be many eV wide, and another zero could have counted. Its energy hasn't been tested against measurement."], "structure": {"cell": {"a": 4.566, "c": 11.76}, "sites": [["Sr", "2g", 0, 0.5, 0.2544], ["Ag", "1a", 0, 0, 0], ["Ag", "1b", 0.5, 0.5, 0], ["Ag", "2g", 0, 0.5, 0.6299], ["In", "1c", 0.5, 0.5, 0.5], ["In", "2g", 0, 0.5, 0.8643], ["Al", "1d", 0, 0, 0.5]], "relaxed_in": "r²SCAN", "starting_structure": "a calculated one from the Alexandria database"}, "values": {"unscreened_plasma_energy_of_free_electrons_eV": 5.61, "least_unscreened_plasma_energy_over_polarisations_eV": 4.65, "polarisation_of_plasmon_and_onset": "across c", "lowest_plasmon_eV": 9.65, "interband_onset_eV": null, "reflectance_percent": {"450 nm": 57, "550 nm": 76, "633 nm": 78, "650 nm": 78}, "permittivity_at_633_nm": {"ε1": -15, "ε2": 10}, "dip_in_reflectance": {"wavelength_nm": 400, "reflectance_percent": 40}, "interband_ε2": {"0.5 eV": 60, "0.75 eV": 38, "1 eV": 24, "1.25 eV": 18, "1.5 eV": 21, "2 eV": 9.1, "3 eV": 4.8, "5 eV": 4.1}, "plasmonic_quality_−ε1/ε2_at_633_nm": 1.5, "colour_CIELAB": {"L*": 89, "a*": -5, "b*": 15, "C*": 16}, "sunlight_absorbed_by_an_opaque_piece_percent": 27, "daylight_through_a_10_nm_film_percent": 41, "width_of_hyperbolic_range_eV": 0.0, "absorption_of_a_small_sphere_in_water_um2_per_um3": {"400 to 700 nm": 34, "700 to 1350 nm": 4.1}, "mean_interband_ε2_from_800_to_2500_nm": 29}, "ground_state": {"method": "r²SCAN", "program": "dft", "energy_above_hull_meV_per_atom": 68, "magnetic_order": "none"}, "notes_on_the_results": {"notes": ["The free electrons' plasma energy is 5.61 eV (6.0 across c and 4.7 along c). The plasmon is given for light polarised across c, where the crystal conducts best. With the transitions between bands, the lowest plasmon lies at 9.65 eV, where that polarisation's ε₁ rises through zero and ε₂, with the free electrons' part, is 1.2.", "Up to 8 eV, the mean ε₂ of the transitions between bands has a local peak of 6.7 at 3.8 eV. For light polarised across c, the ε₂ of the transitions between bands is already over 1 at 0.3 eV, the lowest energy that is looked at, so no onset is given. A clear window, in which it stays under 1 just above the plasmon, is looked for only where the plasmon lies under 5 eV.", "Between 0.5 and 5 eV, a small sphere of it in water absorbs with its most prominent peak at 2.72 eV, where its cross-section for each volume is 66 μm² per μm³ and ε is −2.7 + 3.1i for the polarisation that absorbs most. By 5 eV that cross-section has risen further, to 106. The sphere's plasmon needs ε₁ near −3.5 and a small ε₂.", "From 3.24 eV to 3.71 eV, ε₁ is negative for one polarisation and positive for another, and that is the widest of several such stretches. But to count as hyperbolic it has to be larger in size than ε₂ in both, and no such range is 0.05 eV wide. Within that stretch it comes nearest at 3.48 eV, where ε is −2.6 + 5.9i across c and 1.8 + 7.2i along c."]}, "run_times": {"this_property": ["r²SCAN single point with independent-particle optics (10 atoms, 256 k-points, 128-point k-mesh for the optics, 152 bands, k·p interpolation between the k-points): 2.3 min on 4 vCPUs (AMD EPYC)."]}}